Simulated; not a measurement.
{"material": "RhIn on c-BN(110)", "family": "contacts to nitride semiconductors", "design": {"semiconductor": "c-BN", "face": "(110)", "contact": "RhIn"}, "name": "RhIn on c-BN(110)", "semiconductor": "c-BN", "semiconductor_face": "(110)", "contact": "RhIn", "contact_structure": "relaxed from COD 1539275", "contact_space_group": "Pm-3m", "spin": "none, so any magnetic order is left out", "terminating_element": null, "segregated_element": null, "method": "Periodic cells of alternating semiconductor and contact, each with two interfaces and its own orientation of the contact, which takes the strain. The learned potential PET-MAD chose each cell's endings and arrangement. Our DFT code then relaxed all but the semiconductor's middle in r²SCAN (PAW, 480 eV). A barrier joins r²SCAN's Fermi level to the bulk's HSE06 band edges through the electrostatic potential in that middle, with spin–orbit coupling in the valence edge. It and the interface energy are means of the cell's two interfaces. The interface energy is against the bulk semiconductor and the strained contact, whose strain energy is the learned potential's, at the chemical potentials given, which are in the middle of any range that is left free, and against the pure element for any added atoms. That with no reservoir has each cell at the potentials that favour it least, of those that the two crystals allow. A relaxation has settled once its forces are under 0.12 eV/Å and the next step promises under 0.03 eV, or once they are under 0.35 eV/Å and two steps have gained under 0.03 eV.", "check_against_measurements": {"summary": "This method failed its comparison with measurements on such contacts. Against published electron barriers of 13 contacts on GaN and AlN, it was 1.16 eV off (root mean square), though studies of n-type and p-type layers differ by more than that among themselves. Within one study, the difference between two contacts was 1.00 eV off, which is worse than the 0.42 eV of predicting none. AlGaN₂, BN, most compounds and interface energies are unchecked. That comparison came before the search was made to favour stoichiometric faces, and a rerun of most of its cases was still worse than predicting none. The calculated gaps of GaN and AlN are 3.15 and 5.61 eV, against a measured 3.43 (Liu et al., MRS Proceedings) and 6.02 (Physical Review B 82, 075208, 2010). So these values are this method's, and aren't known to be a real contact's.", "properties": {}}, "notes": ["with one cell, the barrier is that of the arrangement found, and another search could give a different one", "every interface is clean and at 0 K; the search lets the outer 3 to 4 Å of each crystal mix, which for a reactive metal can take up most or all of the contact, as that may be only 11 Å thick", "the search is short and can miss the lowest arrangement, and the barriers have no image lowering or band bending", "the k-mesh is shifted to leave out the zone's centre, so states at a band's very edge aren't sampled; a negative barrier means that the Fermi level lies in the band, and its size is rough", "VASP supplied the band edges' small steps from the k-mesh to the true extrema, and the spin–orbit shift", "in choosing the cells, any more or less N than a stoichiometric face has was priced at whichever end of the semiconductor's range of chemical potentials favours it least"], "electron_barrier_eV": 2.72, "hole_barrier_eV": 3.06, "hse06_band_gap_eV": 5.78, "interface_energy_J_per_m2": 3.74, "interface_energy_with_no_reservoir_J_per_m2": 3.74, "values_are": "means over the cells", "cells_without_a_result": 0, "barrier_standard_error_eV": 0.27, "barrier_standard_error_is": "from the 0.27 eV by which such a contact's cells usually scatter", "chemical_potentials_against_the_elements_eV": {"B": -1.32, "N": -1.32, "Rh": -0.52, "In": -0.52}, "cells": [{"contact_face": "(110)", "contact_strains_percent": [-2.3, -2.3], "area_angstrom2": 27.7, "formula": "B48In12N48Rh12", "electron_barrier_eV": 2.72, "hole_barrier_eV": 3.06, "interface_energy_J_per_m2": 3.74, "k_mesh": [6, 4, 1], "largest_force_eV_per_angstrom": 0.114, "relaxation_settled": true, "thickest_mixed_layer_angstrom": 0.0, "contact_atoms": 24, "contact_atoms_over_3.6_angstrom_from_the_semiconductors": 16, "structure_from_the_learned_potential": {"lattice_angstrom": [[2.555, 3.613, 0.0], [-5.11, 3.613, 0.0], [-0.014, 1.792, 35.07]], "species": ["In", "In", "Rh", "Rh", "In", "In", "Rh", "Rh", "N", "N", "N", "B", "B", "B", "N", "N", "N", "B", "B", "B", "N", "N", "B", "N", "B", "B", "B", "N", "B", "N", "N", "B", "B", "N", "B", "N", "B", "N", "N", "N", "N", "B", "B", "B", "N", "N", "N", "B", "B", "B", "N", "N", "N", "B", "B", "B", "N", "N", "N", "B", "B", "B", "N", "N", "N", "B", "B", "B", "N", "N", "N", "B", "B", "B", "B", "B", "N", "N", "N", "B", "N", "N", "B", "B", "B", "N", "B", "B", "B", "N", "N", "N", "B", "B", "N", "N", "B", "N", "B", "B", "B", "N", "N", "N", "Rh", "Rh", "In", "In", "Rh", "Rh", "In", "In", "In", "In", "Rh", "Rh", "In", "In", "Rh", "Rh"], "cartesian_positions_angstrom": [[-3.881, 2.834, -14.053], [-1.319, 1.033, -14.009], [1.212, 1.917, -14.12], [-1.304, 3.755, -14.096], [-2.606, 4.629, -11.846], [-0.026, 2.88, -11.797], [0.015, 0.136, -11.71], [-2.656, 1.942, -11.566], [-2.568, 6.274, -9.578], [-2.543, 2.64, -9.52], [-0.008, 2.622, -9.512], [-1.261, 5.518, -9.474], [-1.292, 1.882, -9.411], [1.271, 1.936, -9.349], [-1.28, 4.486, -8.328], [1.272, 4.466, -8.307], [-3.835, 4.477, -8.317], [-2.55, 3.616, -8.31], [-0.007, -0.019, -8.304], [-0.009, 3.597, -8.292], [-2.549, 2.699, -7.029], [-2.555, 6.308, -7.022], [-1.272, 5.417, -7.008], [0.002, 2.694, -7.01], [-1.275, 1.798, -6.993], [1.279, 1.798, -6.985], [-2.547, 3.609, -5.741], [-1.273, 4.513, -5.747], [0.004, -0.006, -5.737], [-3.828, 4.506, -5.739], [-1.276, 0.893, -5.742], [0.002, 3.608, -5.732], [-1.274, 5.419, -4.457], [-2.551, 2.706, -4.475], [-1.274, 1.802, -4.456], [-2.554, 6.32, -4.473], [1.281, 1.804, -4.454], [0.002, 2.704, -4.469], [-1.278, 4.517, -3.194], [-3.832, 4.517, -3.194], [-1.278, 0.903, -3.194], [-2.555, 3.613, -3.194], [-5.11, 3.613, -3.194], [0.0, 3.613, -3.194], [-2.555, 2.71, -1.916], [-2.555, 6.323, -1.916], [0.0, 2.71, -1.916], [-1.278, 5.42, -1.916], [1.278, 1.807, -1.916], [-1.278, 1.807, -1.916], [-1.278, 4.517, -0.639], [-3.832, 4.517, -0.639], [-1.278, 0.903, -0.639], [-2.555, 3.613, -0.639], [0.0, 0.0, -0.639], [0.0, 3.613, -0.639], [-2.555, 2.71, 0.639], [-2.555, 6.323, 0.639], [0.0, 2.71, 0.639], [-1.278, 5.42, 0.639], [-3.832, 5.42, 0.639], [-1.278, 1.807, 0.639], [-1.278, 4.517, 1.916], [-3.832, 4.517, 1.916], [-1.278, 0.903, 1.916], [-2.555, 3.613, 1.916], [-5.11, 3.613, 1.916], [0.0, 3.613, 1.916], [-2.555, 2.71, 3.194], [-2.555, 6.323, 3.194], [0.0, 2.71, 3.194], [-1.278, 5.42, 3.194], [1.278, 1.807, 3.194], [-1.278, 1.807, 3.194], [-0.005, -0.004, 4.459], [-2.56, 3.614, 4.452], [-3.84, 4.512, 4.466], [-1.279, 0.903, 4.474], [-1.282, 4.512, 4.47], [-0.001, 3.614, 4.456], [-2.556, 6.311, 5.741], [-2.565, 2.703, 5.734], [1.277, 1.799, 5.732], [-1.281, 5.41, 5.737], [-1.281, 1.81, 5.737], [0.001, 2.703, 5.741], [-2.556, 3.605, 6.983], [-0.002, -0.005, 6.992], [0.002, 3.606, 7.006], [-3.832, 4.502, 7.012], [-1.279, 4.5, 7.023], [-1.28, 0.897, 7.022], [-1.281, 5.407, 8.305], [1.266, 1.792, 8.293], [-2.55, 2.674, 8.315], [-2.564, 6.275, 8.307], [-1.265, 1.813, 8.308], [0.002, 2.683, 8.325], [-2.557, 3.746, 9.348], [-0.016, 0.08, 9.41], [0.015, 3.712, 9.472], [-3.839, 4.427, 9.507], [1.287, 4.447, 9.514], [-1.288, 4.472, 9.578], [1.178, 3.754, 11.558], [-1.26, 5.565, 11.702], [-3.855, 4.693, 11.791], [-1.326, 2.828, 11.842], [-0.03, 1.947, 14.091], [-2.624, 3.724, 14.115], [-2.6, 6.453, 14.001], [-0.051, 4.641, 14.046], [-1.337, 2.819, 16.392], [-3.893, 4.627, 16.395], [-1.344, 5.528, 16.362], [1.224, 3.722, 16.355], [-0.064, 4.622, 18.67], [-2.618, 6.428, 18.673], [-2.612, 3.718, 18.711], [-0.071, 1.909, 18.703]]}, "structure_relaxed_in_r2scan": {"lattice_angstrom": [[2.555, 3.613, 0.0], [-5.11, 3.613, 0.0], [-0.318, 1.313, 34.887]], "species": ["In", "In", "Rh", "Rh", "In", "In", "Rh", "Rh", "N", "N", "N", "B", "B", "B", "N", "N", "N", "B", "B", "B", "N", "N", "B", "N", "B", "B", "B", "N", "B", "N", "N", "B", "B", "N", "B", "N", "B", "N", "N", "N", "N", "B", "B", "B", "N", "N", "N", "B", "B", "B", "N", "N", "N", "B", "B", "B", "N", "N", "N", "B", "B", "B", "N", "N", "N", "B", "B", "B", "N", "N", "N", "B", "B", "B", "B", "B", "N", "N", "N", "B", "N", "N", "B", "B", "B", "N", "B", "B", "B", "N", "N", "N", "B", "B", "N", "N", "B", "N", "B", "B", "B", "N", "N", "N", "Rh", "Rh", "In", "In", "Rh", "Rh", "In", "In", "In", "In", "Rh", "Rh", "In", "In", "Rh", "Rh"], "cartesian_positions_angstrom": [[-3.816, 3.112, -13.974], [-1.232, 1.304, -13.898], [1.284, 2.203, -13.993], [-1.236, 4.009, -14.001], [-2.557, 4.858, -11.821], [0.031, 3.133, -11.704], [0.115, 0.405, -11.402], [-2.649, 2.15, -11.553], [-2.568, 6.304, -9.57], [-2.532, 2.661, -9.504], [-0.006, 2.679, -9.5], [-1.252, 5.549, -9.474], [-1.27, 1.89, -9.451], [1.24, 1.865, -9.49], [-1.276, 4.519, -8.326], [1.279, 4.497, -8.306], [-3.833, 4.503, -8.308], [-2.547, 3.646, -8.327], [-0.008, 0.001, -8.313], [0.001, 3.625, -8.307], [-2.552, 2.719, -7.024], [-2.555, 6.323, -7.021], [-1.274, 5.432, -7.02], [-0.002, 2.715, -7.01], [-1.277, 1.814, -7.012], [1.275, 1.811, -7.015], [-2.555, 3.615, -5.746], [-1.277, 4.518, -5.752], [-0.001, -0.002, -5.744], [-3.835, 4.516, -5.747], [-1.277, 0.903, -5.746], [0.0, 3.614, -5.742], [-1.277, 5.42, -4.471], [-2.555, 2.71, -4.47], [-1.278, 1.807, -4.468], [-2.556, 6.321, -4.468], [1.275, 1.807, -4.469], [-0.002, 2.71, -4.467], [-1.278, 4.517, -3.194], [-3.832, 4.517, -3.194], [-1.278, 0.903, -3.194], [-2.555, 3.613, -3.194], [-5.11, 3.613, -3.194], [0.0, 3.613, -3.194], [-2.555, 2.71, -1.916], [-2.555, 6.323, -1.916], [0.0, 2.71, -1.916], [-1.278, 5.42, -1.916], [1.278, 1.807, -1.916], [-1.278, 1.807, -1.916], [-1.278, 4.517, -0.639], [-3.832, 4.517, -0.639], [-1.278, 0.903, -0.639], [-2.555, 3.613, -0.639], [0.0, 0.0, -0.639], [0.0, 3.613, -0.639], [-2.555, 2.71, 0.639], [-2.555, 6.323, 0.639], [0.0, 2.71, 0.639], [-1.278, 5.42, 0.639], [-3.832, 5.42, 0.639], [-1.278, 1.807, 0.639], [-1.278, 4.517, 1.916], [-3.832, 4.517, 1.916], [-1.278, 0.903, 1.916], [-2.555, 3.613, 1.916], [-5.11, 3.613, 1.916], [0.0, 3.613, 1.916], [-2.555, 2.71, 3.194], [-2.555, 6.323, 3.194], [0.0, 2.71, 3.194], [-1.278, 5.42, 3.194], [1.278, 1.807, 3.194], [-1.278, 1.807, 3.194], [0.002, -0.0, 4.468], [-2.554, 3.613, 4.469], [-3.831, 4.516, 4.466], [-1.274, 0.903, 4.469], [-1.276, 4.514, 4.468], [0.003, 3.614, 4.471], [-2.552, 6.322, 5.746], [-2.554, 2.71, 5.747], [1.279, 1.807, 5.741], [-1.276, 5.419, 5.743], [-1.276, 1.808, 5.747], [0.002, 2.71, 5.75], [-2.556, 3.619, 7.015], [0.0, 0.008, 7.011], [0.005, 3.626, 7.019], [-3.834, 4.521, 7.01], [-1.276, 4.518, 7.021], [-1.274, 0.913, 7.026], [-1.283, 5.423, 8.312], [1.278, 1.819, 8.307], [-2.554, 2.7, 8.309], [-2.553, 6.304, 8.305], [-1.268, 1.842, 8.327], [0.003, 2.716, 8.326], [-2.587, 3.678, 9.487], [0.007, 0.084, 9.447], [0.028, 3.743, 9.479], [-3.838, 4.483, 9.5], [1.303, 4.471, 9.503], [-1.286, 4.504, 9.572], [1.189, 3.928, 11.548], [-1.164, 5.79, 11.41], [-3.807, 4.896, 11.707], [-1.286, 3.007, 11.818], [-0.012, 2.085, 14.001], [-2.602, 3.893, 13.996], [-2.572, 6.597, 13.905], [-0.041, 4.792, 13.976], [-1.399, 2.855, 16.31], [-3.955, 4.661, 16.326], [-1.413, 5.577, 16.243], [1.175, 3.752, 16.243], [-0.206, 4.538, 18.563], [-2.765, 6.344, 18.577], [-2.751, 3.619, 18.653], [-0.228, 1.832, 18.65]]}}], "run_times": ["structure search with the learned potential PET-MAD (120 atoms): 406 s on 16 vCPUs (Intel Xeon).", "r²SCAN relaxation in our DFT code (120 atoms): 388 s on 16 vCPUs (Intel Xeon).", "r²SCAN single point in our DFT code (120 atoms): 178 s on 16 vCPUs (AMD EPYC)."]}